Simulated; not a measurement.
{"film": "amorphous Ga–Zn oxide (Ga:Zn = 2:1)", "defect": "two H in an oxygen vacancy", "series": "Pairs of H in oxygen vacancies in amorphous Ga–Zn oxide (Ga:Zn = 2:1), from site to site", "method": "Plane-wave PAW DFT in our DFT code, at the one k-point (¼, ¼, ¼) and at the film's own fixed lattice. r²SCAN found the structures, with the middle of a smooth cutoff at 330 eV in the searches and then at 540 eV. HSE06, DD-PBE0 and HISS are single points at those structures, at 510 eV. DD-PBE0 has 1/ε∞ = 0.313 of exact exchange, by the film's calculated ε∞, and HISS is a double range-separated hybrid. An even number of electrons was relaxed without spin, and then tested for a lower magnetic state in r²SCAN, but in the hybrids only at saddles with a narrow gap. \"HSE06, relaxed\" is no single point, but has each structure converged again in HSE06. At each charge DFT relaxed starting structures about the site, and for a full shell that stayed there a learned potential proposed more. The lowest form at the site was taken, which needn't be the lowest in the cell. Where hops were searched, it then settled, step by step, into any lower minimum that it reaches with its electrons kept, either over less than 0.2 eV or, if that minimum is no hop away, by a way no higher than its lowest hop. Values are for the settled form unless they say otherwise. At charge 0 only forms with both H on metals were searched, and others may lie lower. At +2, which was searched less widely, the pair is H₂, or one H on metal with a hydroxyl near it. A formation energy has the Fermi level at the conduction edge, counts O from ½O₂ and H from ½H₂ at rest, and has Kumagai and Oba's correction for a charge's images. A level (q/q′) is the Fermi level at which those charges tie. Levels are counted from the same method's conduction edge in the perfect cell, with its atoms at rest, so a negative one is in the gap and a positive one in the band. That edge is at Γ, from a 2×2×2 mesh. Electrons that spread over more than a quarter of the atoms are the band's, and give no value. Atoms' shares and charges, lengths and harmonic wavenumbers are r²SCAN's. A free energy adds the ideal gas and three modes for each atom that comes or goes, and no other change in the film's vibrations or edges. To see whether the glass itself had relaxed, each full shell's form was undone, with any missing O put back in the best of up to 25 holes. A form one hop away wasn't, and may include such a gain. It's the end of one of the lowest few hops, and others may end lower. In, Ga and Zn count as bonded to O within 2.65, 2.35 and 2.5 Å, and to H within 2.45, 2.2 and 2.25. A bond to O is broken or made if it passes that by 0.15 Å on both sides. Coordinates are in Å from the O, the vacant site, the H or the middle of two H.", "film's_making": "The film is modelled by 8 cubic, periodic and stoichiometric cells of 168 atoms, with no surface and no hydrogen of their own. A learned potential cooled each from a melt, at 10 K/ps from 1,900 to 700 K, at no pressure. r²SCAN relaxed the cells to zero pressure, though a cube keeps a shear stress of about 1 GPa, and aged them: it put a vacancy (neutral, and +2) or a proton at each O, or a hydride beside each metal atom, relaxed, undid that and relaxed again, and kept any form that was over 0.04 eV lower with no O–O or metal–metal bond. A wider search can still find lower ones. A sputtered or ALD film isn't made so, and its structure may differ.", "known_errors": "At 34 sites r²SCAN's search was repeated with twice the effort and another seed. Of their 60 forms, 49 kept their energy within 0.05 eV. Seven came out lower, by up to 0.4 eV (about 30% of r²SCAN's gap), and four higher, by up to 0.75. Forms in five compositions were relaxed again in cells eight times as large, in r²SCAN at the lower cutoff and with no new search. Some bare vacancies then gave their electrons to the band, and fell by 0.4 to 1.5 eV (30% of r²SCAN's gap or more), so the small cell can hold forms that a film wouldn't. They were all three neutral ones whose filled level lay within 0.3 eV of the conduction edge, three of 13 from there to 0.7, and seven of nine at +1 within 0.6, but none of 13 deeper forms. With electrons kept at the defect, 39 levels moved by 0.05 eV (root mean square; 4% of that gap), and 81 formation energies by 0.06, but 20 others, in which more than five atoms move over 0.5 Å, by 0.18 (15%). At the same structures, 16 r²SCAN levels differed in VASP by 0.04 eV, and 40 formation energies by 0.07 (root mean squares; 3 and 5% of the gap). From each method's conduction edge, 29 levels lay on average 0.57 eV higher in r²SCAN than in the RPA with G₀W₀'s edge, and 0.40 higher in HSE06 (19 and 14% of G₀W₀'s gap). DD-PBE0's and HISS's differed from the RPA's by 2 and 5% of it (root mean squares), though their gaps are 17% wider.", "lab_check": "We found no measured thermodynamic level or formation energy of this defect in an amorphous film, so those and their trends with composition are unchecked. HSE06's gap of amorphous InGaZnO₄ is 21% under measured ones, and DD-PBE0's and HISS's are 8 to 9% over.", "cell": {"atoms": "Ga48 Zn24 O96", "side_Å": 12.8, "film's_density_g/cm³": 5.08}, "site": "cell 4, site 104 (Ga2Zn), an O that was chosen at random, apart from its cell's others", "that_O_in_the_perfect_film": {"its_metals_(and_how_many_O_each_has)": "Ga at 1.83 Å (4 O), Ga at 1.84 Å (5 O), Zn at 2.02 Å (4 O)", "Bader_charge_e": -1.32, "electron's_potential_energy_over_the_mean_at_O_eV": 0.25, "atoms_within_3.5_Å_xyz": "O 0.00 0.00 0.00; Ga 1.36 -0.60 -1.08; Ga -1.20 1.27 -0.56; Zn 0.43 -0.68 1.86; O -1.72 0.56 -2.22; O 2.32 -0.44 1.73; O 1.64 -2.39 -0.85; O -0.23 0.75 2.92; O 1.28 0.12 -2.77; O -0.87 2.71 1.13; O -2.88 1.05 0.34; O 2.97 0.32 -0.82; O -0.66 2.91 -1.34; Ga 3.00 1.01 0.88; Ga -0.31 0.73 -3.36; O 0.03 -2.52 2.42"}, "cell's_gap_eV": {"r²SCAN": 1.93, "HSE06": 3.16, "DD-PBE0": 4.5, "HISS": 4.12, "HSE06, relaxed": 3.23}, "calculated_static_permittivity_in_the_correction": 10.4, "charges": [{"charge": "+2", "starting_structures": "31, of which 2 went to another place or bonding", "hydrogen_is": "one H on metal and a hydroxyl", "hydrogen": [{"nearest_O_Å": 2.669, "its_metals": "Ga at 1.68 Å (3 O), Ga at 1.75 Å (4 O)", "other_H_Å": 3.595, "Bader_charge_e": -0.45}, {"nearest_O_Å": 0.969, "next_O_Å": 2.46, "between_those_O_Å": 3.13, "nearest_O's_metals": "Ga at 1.87 Å (4 O), Ga at 1.96 Å (3 O)", "other_H_Å": 3.595, "Bader_charge_e": 0.62}], "from_the_chosen_site_Å": 1.99, "film's_change": {"furthest_move": "Zn by 1.23 Å", "move_over_0.5_Å": "2 Zn and 1 O", "bonds_broken": "2 Zn–O", "bonds_made": "3 Zn–O"}, "atoms_within_3.5_Å_xyz": "O 0.12 -0.10 -0.94; Ga 0.49 -0.57 0.92; H -0.84 0.22 1.57; H 0.84 -0.22 -1.57; O 1.97 0.51 0.88; Ga -1.42 0.68 -1.67; O 0.63 -2.37 0.96; O -2.65 0.43 -0.38; Ga -2.16 1.31 1.20; Zn 2.55 1.88 -0.35; O -1.64 2.89 0.38; O -1.72 -0.56 -2.95; O 1.33 -0.58 3.17", "H's_wavenumbers_cm⁻¹": [3698, 1625, 962, 919, 647, 573], "formation_energy_eV": {"r²SCAN": 3.83, "HSE06": 4.3, "DD-PBE0": 5.44, "HISS": 5.25, "HSE06, relaxed": 4.35}, "of_which_the_images'_correction_in_r²SCAN_eV": 0.57, "to_add_for_a_free_energy_eV": {"for its H, against 0.05 bar of H₂": {"100 °C": 0.75}, "note": "Those two gases can't be in equilibrium together. In H₂, water sets a far lower potential for O, which wasn't calculated."}}, {"charge": "+1", "starting_structures": "2, of which 1 trapped their charge elsewhere in the film and 1 gave electrons to the conduction band", "no_form": "r²SCAN found none here, and the hybrids weren't tried."}, {"charge": "0", "starting_structures": "39", "hydrogen_is": "two H on metals", "hydrogen": [{"nearest_O_Å": 2.746, "its_metals": "Ga at 1.56 Å (3 O)", "other_H_Å": 2.53, "Bader_charge_e": -0.4}, {"nearest_O_Å": 2.707, "its_metals": "Ga at 1.60 Å (3 O), Zn at 1.97 Å (3 O)", "other_H_Å": 2.53, "Bader_charge_e": -0.44}], "from_the_chosen_site_Å": 1.16, "film's_change": {"furthest_move": "Ga by 1.29 Å", "move_over_0.5_Å": "2 Ga, 6 O and 2 Zn", "bonds_broken": "2 Ga–O", "bonds_made": "4 Ga–O and 2 Zn–O"}, "atoms_within_3.5_Å_xyz": "H -0.25 -1.21 -0.25; H 0.25 1.21 0.25; Zn 1.05 0.36 1.83; Ga -0.72 2.13 -0.63; Ga 0.58 -2.06 -1.26; O -0.94 1.31 -2.26; O -2.03 -0.12 1.94; O 0.65 -1.46 2.33; Ga 2.70 0.31 -0.89; O 2.36 -1.45 -1.12; O 2.81 0.56 1.00; O -2.84 -0.66 -0.98; Ga -1.21 -1.66 2.34; Ga -3.10 0.29 0.54; Zn -1.78 -0.46 -2.61; O -2.48 2.09 0.21; O 2.06 1.51 -2.11; O -0.12 -1.68 -2.98", "H's_wavenumbers_cm⁻¹": [1940, 1720, 770, 654, 643, 601], "formation_energy_eV": {"r²SCAN": 4.21, "HSE06": 4.28, "DD-PBE0": 4.43, "HISS": 4.82, "HSE06, relaxed": 4.28}, "a_lower_form_one_hop_away": {"hop": "from two H on metals to H₂", "barrier_in_r²SCAN_eV": 1.37, "formation_energy_eV": {"r²SCAN": 3.98, "HSE06": 3.99, "DD-PBE0": 4.11, "HISS": 4.37}}, "to_add_for_a_free_energy_eV": {"note": "Those two gases can't be in equilibrium together. In H₂, water sets a far lower potential for O, which wasn't calculated."}}], "level_(+2/0)_from_the_conduction_edge_eV": {"r²SCAN": 0.19, "HSE06": -0.01, "DD-PBE0": -0.51, "HISS": -0.22, "HSE06, relaxed": -0.04}, "that_level_with_the_lower_forms_one_hop_away_eV": {"r²SCAN": 0.08, "HSE06": -0.16, "DD-PBE0": -0.66, "HISS": -0.44}, "stable_charge_at_the_conduction_edge,_before_any_hop": {"r²SCAN": "+2", "HSE06": "0", "DD-PBE0": "0", "HISS": "0", "HSE06, relaxed": "0"}, "those_methods_agree_on_it": false, "formation_energy_of_this_site's_vacancy_with_no_H,_before_any_settling_elsewhere,_by_charge_eV": {"+2": {"r²SCAN": 4.76, "HSE06": 5.25, "DD-PBE0": 6.47, "HISS": 6.4}, "0": {"r²SCAN": 3.88, "HSE06": 3.79, "DD-PBE0": 3.94, "HISS": 4.24, "HSE06, relaxed": 3.78}}, "energy_of_filling_it_from_H₂,_for_each_H,_with_electrons_at_the_conduction_edge_eV": {"from charge 0 to 0": {"r²SCAN": 0.16, "HSE06": 0.25, "DD-PBE0": 0.24, "HISS": 0.29, "HSE06, relaxed": 0.25}, "from charge +2 to 0": {"r²SCAN": -0.27, "HSE06": -0.48, "DD-PBE0": -1.02, "HISS": -0.79}}, "note_on_the_runs": "A run of rough relaxations has up to four, with the time of all and the steps of the longest.", "run_times": ["rough r²SCAN relaxations of a search, in our DFT code, 29 runs (168 to 169 atoms): 100 to 1,794 s each on 4 vCPUs (AMD EPYC, Intel Xeon).", "relaxations with a learned potential, and not DFT, 2 runs (169 atoms): 7 to 8 s each on one shared H100.", "r²SCAN relaxation and single point, in our DFT code, 2 runs (169 atoms): 146 to 204 s each on 8 vCPUs (AMD EPYC).", "single points in HSE06, DD-PBE0, HISS, with the search for lower states, in our DFT code, 2 runs (169 atoms): 39 to 47 s each on one H100.", "HSE06 relaxation and single point, in our DFT code, 2 runs (169 atoms): 23 to 24 s each on one H100.", "r²SCAN force constants by finite differences, in our DFT code, 3 runs (168 to 169 atoms): 155 to 587 s each on 8 vCPUs (AMD EPYC).", "the molecule O₂ in each method, in our DFT code (2 atoms): 43 s on one H200.", "the molecule H₂ in each method, in our DFT code (2 atoms): 56 s on one H200.", "rough r²SCAN relaxations of a search, in our DFT code (168 atoms): 7 s on one H200.", "r²SCAN relaxation and single point, in our DFT code (168 atoms): 10 s on one H200.", "single points in HSE06, DD-PBE0, HISS, with the search for lower states, in our DFT code (168 atoms): 38 s on one H200.", "HSE06 relaxation and single point, in our DFT code (168 atoms): 18 s on one H200.", "single points in r²SCAN, HSE06, DD-PBE0, HISS, with the search for lower states, in our DFT code (168 atoms): 110 s on one H200.", "single points in HSE06, with the search for lower states, in our DFT code (168 atoms): 33 s on one H200."]}